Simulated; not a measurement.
{"formula": "HgSbP", "space_group": "P3m1", "property": "plasma frequency and Fermi velocity", "method": {"name": "r²SCAN+rVV10", "program": "The DFT code and BoltzTraP2 26.3.1", "known_error": "In our tests on 28 metals, its plasma frequencies missed the measured ones by 13% in the median and were mostly too high, most of all in the magnets Fe and FeSn, at 1.7 and 2.6 times the measured."}, "notes": ["BoltzTraP2 interpolated the bands from 351 irreducible k-points. The sums over the Fermi surface are at 300 K, without spin–orbit coupling. The plasma frequency is Drude's, unscreened. All electrons are taken to have one mean free path λ, which isn't calculated. Correlations that make electrons heavier are left out."], "caution": "The crystal's structure or ground state is in some doubt; see the notes after the results.", "structure": {"cell": {"a": 3.86, "c": 5.565}, "sites": [["Hg", "1a", 0, 0, 0], ["Sb", "1b", "1/3", "2/3", 0.4003], ["P", "1c", "2/3", "1/3", 0.658]], "relaxed_in": "r²SCAN+rVV10", "starting_structure": "a calculated one from the Alexandria database"}, "values": {"plasma_frequency_eV": 5.54, "rms_fermi_velocity_1e5_m_per_s": 10.6, "resistivity_times_mean_free_path_1e-16_ohm_m2": 17.7, "lowest_plasma_frequency_eV": 5.24, "highest_plasma_frequency_eV": 6.09, "resistivity_times_mean_free_path_along_best_axis_1e-16_ohm_m2": 15.4, "resistivity_times_mean_free_path_along_worst_axis_1e-16_ohm_m2": 19.2}, "ground_state": {"method": "r²SCAN+rVV10", "program": "dft", "energy_above_hull_meV_per_atom": 122, "magnetic_order": "none"}, "notes_on_the_results": {"notes": ["The plasma frequency is 5.24 eV in the ab plane and 6.09 along c, with a root mean square of 5.54.", "The resistivity times λ is 19.2 × 10⁻¹⁶ Ω m² in the ab plane and 15.4 along c, with a harmonic mean of 17.7.", "The remaining notes are on the crystal's structure and ground state.", "The crystal's relaxation moved far from the starting structure.", "The crystal's strongest bonds, judged by their lengths, formed layers before its relaxation, and now form a three-dimensional network."]}, "run_times": {"this_property": ["r²SCAN+rVV10 single point with band energies, 3 runs (3 atoms, 700 k-points): from 10 s (bands at 131 k-points) to 13 s (bands at 351 k-points) on 4 vCPUs (AMD EPYC), summing to 35 s.", "BoltzTraP2, band interpolation and Boltzmann transport, 2 runs (3 atoms, 3 bands): 8 s (131 irreducible k-points) and 8 s (351 irreducible k-points) on 4 vCPUs (Intel Xeon).", "Together these used 3.4 vCPU-minutes."]}}